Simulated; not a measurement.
{"property": "adsorption energy", "adsorbate": "N2", "adsorbate_name": "nitrogen", "adsorbate_formula": "N2", "surface": "bare MgO(100)", "series": ["Adsorption of light diatomic gases on bare MgO(100), changing the molecule", "Adsorption of N2 on bare oxides, changing the oxide"], "definition": "The energy of the slab with one adsorbate, less those of the relaxed clean slab and the free adsorbate, so that a negative one means binding. It has no zero-point, thermal or spin–orbit term.", "method": "Plane-wave PAW DFT, with a dipole correction and Gaussian smearing of 0.01 eV, extrapolated to none. r²SCAN+rVV10 relaxed the slabs at a cutoff of 570 eV with the Γ point. rev-vdW-DF2, RPBE-D3, HSE06-D3 and ωB97M-V are self-consistent single points on those structures, at 510 eV (570 for ωB97M-V). D3 is the dftd3 library's, with zero damping for RPBE and Becke–Johnson damping for HSE06. The free adsorbate is in a box, at Γ. The DFT code's cutoffs are the middle of a smooth edge, and its single points have its search for lower electronic states. The slab's runs have no spin, and that with the adsorbate was tested for a magnetic state.", "slab": "The slab was cut from the bulk crystal, with 3 planes, of which the lowest is held. Its back is bare and relaxed. Its cell has 48 Mg and 48 O, and one adsorbate on one side, which is 0.71 per nm².", "search": "The learned potential PET-MAD with D3 proposed poses from 80 starts and 24 further moves. DFT took a few steps in 8 trials, and went on to relax 5. The search was for the whole molecule, and didn't look for its reactions, whose products may lie much lower. Starts were put in contact, so a barrier may lie between the gas and a structure here.", "known_errors": "Against 25 measured energies of small molecules on bare MgO, TiO₂ and ZnO, r²SCAN+rVV10 passed our check. It missed them by 0.12 eV on average (20% of their mean), always binding too strongly, and changes between like cases by 0.08 eV (23%). The other methods' errors in the energies were 9% in rev-vdW-DF2, 17% in RPBE-D3, 24% in HSE06-D3 and 19% in ωB97M-V. In 76 adsorptions of molecules on silicon and, less often, its oxide and nitride, mostly weak ones, the mean differences from our values corrected to CCSD(T) were 8% (0.05 eV) for r²SCAN+rVV10, 10% for rev-vdW-DF2, 12% for ωB97M-V, 15% for RPBE-D3 and 17% for HSE06-D3. In 70 random cases, two searches that were at least as thorough as this one differed by over 0.05 eV in five (by up to 1.2 eV, or about 50%), and in a sixth only one of them found a minimum with the molecule whole. So a lower structure is missed in a few per cent or more. In 25 cases, 1.3 to 2 times the area moved the energy by 0.02 eV on average (1%), and 0.19 at most. In 27 cases on nine crystalline faces, a slab half as thick again moved it by 0.01 eV on average (1%) and 0.08 at most, but on rutile TiO₂(110) the thickness moved it by up to 0.3 eV (12%).", "adsorption_energy_eV": {"r²SCAN+rVV10": -0.2, "rev-vdW-DF2": -0.15, "RPBE-D3": -0.15, "HSE06-D3": -0.22, "ωB97M-V": -0.17}, "agreement": "The 5 functionals agree on the sign. They span 0.07 eV, or 35% of r²SCAN+rVV10's value.", "in_r²SCAN+rVV10": {"geometry": {"about": "A bond here is a distance within 0.4 Å of the sum of two covalent radii, or 0.3 Å with H.", "binding": "1 of its N is bonded to 1 Mg of the surface.", "bonds_to_the_surface": {"adsorbate N to surface Mg (which had bonds to 5 O)": {"ang": [2.41], "bond_index_ICOBI": [0.08]}}, "height_of_its_lowest_N_over_the_outermost_Mg_and_O_ang": 2.43, "its_most_changed_bonds_free_and_adsorbed_ang": {"N–N": [[1.092, 1.093]]}, "largest_move_in_the_slab_but_for_H_ang": {"Mg": 0.04}, "shortest_distance_to_its_periodic_images_ang": 11.87}, "parts_of_the_energy_eV": {"straining_the_slab": 0.01, "straining_the_adsorbate": 0.0, "joining_the_two_in_those_shapes": -0.21}, "rVV10's_term_within_the_whole_eV": -0.09, "bader_charges_e": {"net_on_the_adsorbate's_atoms": -0.04, "at_its_closest_bonds_before_and_after": {"adsorbate N": [0.0, -0.08], "surface Mg (which had bonds to 5 O)": [1.74, 1.75]}}, "dipole_of_the_free_adsorbate_debye": 0.0, "shift_of_the_vacuum_level_on_adsorption_eV": -0.06, "vibrations": {"about": "Harmonic and unscaled. The slab is fixed but for atoms bonded to the adsorbate (unless 6.5 or more times as heavy as their partner), so some modes are partly the slab's. The zero-point change is with all of it fixed. The adsorbed list has only modes with over 12% of their kinetic energy on the adsorbate. Modes against the surface are rough, and those under 100 cm⁻¹ aren't listed.", "free_per_cm": [2430], "adsorbed_per_cm": [2420, 180, 180, 102], "change_of_zero_point_energy_on_adsorption_eV": 0.03}, "structure": {"about": "In Å, from the slab's nearest atom, with z along the outward normal.", "cell_ang": [[11.866, 0.0, 0.0], [0.0, 11.866, 0.0], [0.0, 0.0, 21.0]], "adsorbate": ["N 0.05 0.00 3.50", "N 0.02 0.00 2.41"], "nearest_atoms_of_the_slab": ["Mg 0.00 0.00 0.00", "O 1.49 1.49 0.00", "O 1.49 -1.49 0.00", "O -1.49 1.49 0.00", "O -1.49 -1.49 0.00", "Mg 2.97 0.00 -0.04", "Mg 0.00 2.97 -0.04", "Mg 0.00 -2.97 -0.04", "Mg -2.97 0.00 -0.04", "O 0.00 0.00 -2.11"]}}, "orbital_levels_from_the_vacuum_eV": {"about": "A thin slab's edges differ from a thick crystal's, and may be those of either face. An empty level within 1.2 eV of the vacuum is left out.", "r²SCAN+rVV10": {"clean_slab_over_the_whole_zone": {"highest_filled": -5.45, "lowest_empty": -1.36}, "free_adsorbate": {"highest_filled": -10.7, "lowest_empty": -1.54}, "with_the_adsorbate_on_the_mesh": {"highest_filled": -5.39, "lowest_empty": -1.93, "shares_of_those_on_the_adsorbate": [0.0, 0.96]}}, "HSE06": {"clean_slab_over_the_whole_zone": {"highest_filled": -6.1, "lowest_empty": -1.22}, "free_adsorbate": {"highest_filled": -11.78}, "with_the_adsorbate_on_the_mesh": {"highest_filled": -6.03, "lowest_empty": -1.26, "shares_of_those_on_the_adsorbate": [0.0, 0.95]}}}, "runs_below": "They are those on the slab with its adsorbate, and any that ran out of memory. The references' had like inputs, and are left out with their warnings. The first steps were stopped after six on purpose, which the DFT code can call a failure.", "run_times": ["search for poses with the learned potential PET-MAD-S 1.6.0 and D3 (98 atoms): 712 s on 16 vCPUs (AMD EPYC).", "r²SCAN+rVV10 first steps from several poses in the DFT code, 2 runs (98 atoms): 396 to 414 s each on 8 vCPUs (Intel Xeon).", "r²SCAN+rVV10 relaxation, 4 runs (98 atoms): 61 to 159 s each on 8 vCPUs (AMD EPYC, Intel Xeon).", "r²SCAN+rVV10 forces at displaced structures, for vibrations, in the DFT code (98 atoms): 515 s on 8 vCPUs (Intel Xeon).", "r²SCAN+rVV10 single point (98 atoms): 118 s on 8 vCPUs (AMD EPYC).", "rev-vdW-DF2 and RPBE single points (98 atoms): 32 s on 8 vCPUs (Intel Xeon).", "HSE06 single point (98 atoms): 454 s on 8 vCPUs (Intel Xeon).", "ωB97M-V single point (98 atoms): 1,121 s on 8 vCPUs (Intel Xeon)."]}